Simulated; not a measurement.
{"formula": "Rb2ZnBr4", "space_group": "Pnma", "property": "surface energy and band edges", "of": {"face": "(1 0 0)", "termination": "Rb, with 2 Br at 0.51 Å, Br at 0.61 Å, Zn at 1.47 Å and RbBr at 3.45 Å beneath it as cut"}, "method": {"name": "r²SCAN+rVV10 on a slab", "program": "dft"}, "notes": ["The cut isn't flat, but goes round some atoms.", "The cut breaks 18.2 Rb–Br (3.48 to 3.78 Å) bonds per nm², for the two new faces together.", "The slab is bare and stoichiometric. A learned potential (PET-OMat) chose its cut and starting positions, from which r²SCAN+rVV10 relaxed it, with its middle held.", "The remaining notes are on the crystal's structure and ground state.", "The gap of a halide in r²SCAN+rVV10 is typically 25 to 35% too narrow, by our tests."], "caution": "Some of these results are doubtful; see the notes after them.", "values": {"surface_energy_J_per_m2": null, "ionisation_energy_eV": null, "electron_affinity_eV": null}, "structure": {"cell": {"a": 9.66, "b": 7.488, "c": 13.178}, "sites": [["Rb", "4c", 0.0207, 0.25, 0.1707], ["Rb", "4c", 0.3778, 0.25, 0.9163], ["Zn", "4c", 0.2741, 0.25, 0.5763], ["Br", "4c", 0.0205, 0.25, 0.9082], ["Br", "4c", 0.1849, 0.25, 0.4055], ["Br", "8d", 0.1746, 0.5079, 0.6548]], "relaxed_in": "r²SCAN+rVV10", "starting_structure": "a calculated one from the Materials Project", "slab": {"atoms": 84, "thickness_A": 29.0, "surface_cell": {"a": 7.49, "b": 13.18, "gamma": 90.0}}}, "ground_state": {"method": "r²SCAN+rVV10", "program": "dft", "energy_above_hull_meV_per_atom": 0, "magnetic_order": "none"}, "notes_on_the_results": {"notes": ["More than 3.5 Å below the face, neighbouring atoms move 1.4 Å against each other as the slab relaxes, so it may no longer be a piece of this crystal. So its figures are unreliable, and none is given as a value.", "The remaining notes are on the crystal's structure and ground state.", "The crystal's relaxation began in space group Pna2_1 with 28 atoms in the primitive cell, and ended within 0.03 Å of the higher symmetry of space group Pnma."], "on_the_method": {"known_error": "None applies, since it gives no value."}}, "run_times": {"this_property": ["The learned potential PET-OMat, first guess at the structure, which DFT may not use (28 atoms): 11 s on 4 vCPUs (AMD EPYC).", "The learned potential PET-OMat, screening and relaxations of candidate slabs, 4 runs: from 1.9 min (at most 128 atoms, 1 face) to 7.9 min (at most 128 atoms, 12 faces) on 16 vCPUs, summing to 16 min.", "r²SCAN+rVV10 relaxation in a fixed cell, 8 runs (cell with vacuum): from 21 s (28 atoms, 6 k-points, 5 steps) to 4.4 min (84 atoms, 6 k-points, 9 steps) on 16 vCPUs, summing to 12 min.", "r²SCAN+rVV10 single point, 10 runs: from 16 s (28 atoms, 24 k-points) to 1.7 min (84 atoms, 6 k-points, cell with vacuum) on 16 vCPUs, summing to 8.5 min.", "r²SCAN+rVV10 single point, 3 runs (28 atoms): from 41 s (18 k-points) to 53 s (4 k-points, cell with vacuum) on 4 vCPUs (Intel Xeon), summing to 2.3 min.", "r²SCAN+rVV10 single point with band energies, 4 runs (cell with vacuum): from 1.8 min (84 atoms, 6 k-points, bands at 12 k-points) to 3.8 min (84 atoms, 6 k-points, bands at 17 k-points) on 16 vCPUs, summing to 10 min.", "r²SCAN+rVV10 single point with band energies, 2 runs (28 atoms, bands at 1 k-point): 28 s (8 k-points) and 42 s (12 k-points) on 4 vCPUs (Intel Xeon).", "HSE06 single point with band energies (28 atoms, 8 k-points, bands at 1 k-point): 39 s on 32 vCPUs (Intel Xeon).", "HSE06 single point, 2 runs (cell with vacuum): 30 s (28 atoms, 4 k-points) and 66 s (56 atoms, 2 k-points) on 16 vCPUs (AMD EPYC).", "Together these used 14 vCPU-hours.", "These runs were for 4 cuts of its faces together."]}}